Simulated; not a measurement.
{"formula": "Ba5Au2In", "space_group": "I4/mcm", "property": "electric field gradients and quadrupole couplings", "method": {"name": "r²SCAN", "program": "dft", "known_error": "These runs use the DFT code's usual PAW data, as the ground state did."}, "notes": ["The gradients are for atoms at rest. Vzz is the tensor's principal value of largest size. A coupling is the size of eQVzz/h, for the isotope's tabulated quadrupole moment Q (Stone, IAEA, INDC(NDS)-0833, 2021). A site's number counts its element's sites in the structure's order.", "Spin–orbit coupling is left out, which can move the gradients at and beside Au and In. In our tests it moved some heavy elements' by next to nothing, and Bi's in Bi₂Se₃ by over half.", "The gradients are those of the magnetic state, whose order, uneven filling of the orbitals or slight distortion can give a site a gradient or an asymmetry that the structure's symmetry forbids. Where it makes a site's atoms differ, the largest is given. An NQR line leaves out the hyperfine field of that order, which would split it."], "caution": "Some of these results are doubtful; see the notes after them.", "values": {"sites": {"Ba1": {"Vzz_1e21_V_per_m2": -2.34, "asymmetry": 0.0, "isotope": "137Ba", "quadrupole_coupling_size_MHz": 13.4, "highest_NQR_line_MHz": 6.68}, "Ba2": {"Vzz_1e21_V_per_m2": 3.38, "asymmetry": 0.96, "isotope": "137Ba", "quadrupole_coupling_size_MHz": 19.3, "highest_NQR_line_MHz": 11.0}, "Au": {"Vzz_1e21_V_per_m2": 16.4, "asymmetry": 0.67, "Vzz_axis": "along c", "isotope": "197Au", "quadrupole_coupling_size_MHz": 216, "highest_NQR_line_MHz": 116}, "In": {"Vzz_1e21_V_per_m2": -1.5, "asymmetry": 0.0, "isotope": "115In", "quadrupole_coupling_size_MHz": 28.1, "highest_NQR_line_MHz": 4.68}}}, "structure": {"cell": {"a": 8.989, "c": 16.004}, "sites": [["Ba", "4c", 0, 0, 0], ["Ba", "16l", 0.1694, 0.6694, 0.1386], ["Au", "8h", 0.3776, 0.8776, 0], ["In", "4a", 0, 0, 0.25]], "relaxed_in": "r²SCAN", "starting_structure": "a calculated one from the Alexandria database"}, "ground_state": {"method": "r²SCAN", "program": "dft", "energy_above_hull_meV_per_atom": 1, "magnetic_order": "ferromagnetic", "kind_of_order_is_decided_in_this_method": false}, "notes_on_the_results": {"notes": ["By Löwdin's projections in the DFT code, Au's d orbitals hold 9.71 electrons, and dxy + dx²−y² − (dxz + dyz)/2 − dz² is −0.01, with z along the axis of Vzz. These counts move charge from anions to cations, so they compare only between sites with like neighbours, and to about 0.03 electron. A positive imbalance makes Vzz more positive, but uneven p orbitals, which aren't counted, often outweigh it.", "The gradient at Au is less sure than the known error says. Those of linear gold(I) were 11 to 38% too small, and those of square-planar gold(III) up to 1.9 mm/s off, most of all where the measured one is near zero.", "At Ba1, Ba2 and In, a coarser mesh of k-points may change the gradient by up to a quarter, or by 0.04 × 10²¹ V/m² where it is small.", "Where the asymmetry is near 1, Vzz's sign and axis say little.", "The remaining notes are on the crystal's structure and ground state.", "The magnetic order is undecided, since no order with opposed spins was tried. DFT often gives a metal weak moments that the real one lacks, so this one's may not be real."]}, "run_times": {"this_property": ["r²SCAN single point with electric field gradients (16 atoms, 288 k-points, spin-polarised): 2.8 min on 16 vCPUs (Intel Xeon).", "r²SCAN single point with electric field gradients on a coarser k-mesh as a check (16 atoms, 147 k-points, spin-polarised): 4.5 min on 4 vCPUs (Intel Xeon).", "r²SCAN single point (16 atoms, 147 k-points, spin-polarised): 48 s on 16 vCPUs (AMD EPYC).", "Together these used 75 vCPU-minutes."]}}